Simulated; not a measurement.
{"formula": "Sr6CdZr(BO3)6", "space_group": "R-3", "property": "large polarons", "method": {"name": "r²SCAN, by Fröhlich's model and Feynman's solution of it, from the band masses, the Born charges and the vibrations at Γ", "program": "dft", "known_error": "In our tests on six simple semiconductors and halides, the electrons' coupling lay within 20% of the value that follows from measurements in five (listed by Devreese, arXiv:cond-mat/0004497) and was half of it in CuCl (whose measured phonon we took from memory), and holes, edges of d or f bands and compounds of Pb, Bi or Po weren't tested."}, "notes": ["Masses are in electron masses, at the polar phonons' energy from each band edge, and α is the Fröhlich coupling. The model leaves out short-range forces, which can trap a carrier whatever its α.", "Here k is in the reciprocal vectors of the cell that is given.", "The remaining notes are on the crystal's structure and ground state.", "The gap in r²SCAN is typically 20 to 30% too narrow, by our tests."], "structure": {"cell": {"a": 12.232, "c": 9.343}, "sites": [["Sr", "18f", 0.0346, 0.4669, 0.3131], ["Cd", "3a", 0, 0, 0], ["Zr", "3b", 0, 0, 0.5], ["B", "18f", 0.0602, 0.1954, 0.2358], ["O", "18f", 0.0087, 0.265, 0.188], ["O", "18f", 0.0315, 0.8667, 0.1527], ["O", "18f", 0.0456, 0.1605, 0.381]], "relaxed_in": "r²SCAN", "starting_structure": "a calculated one from the Materials Cloud three-dimensional crystals database, as copied in the data set Massive Atomic Diversity"}, "values": {"electron_frohlich_coupling": 4.19, "electron_polaron_binding_meV": 236, "electron_polaron_mass_m_e": 3.5, "hole_frohlich_coupling": 8.84, "hole_polaron_binding_meV": null, "hole_polaron_mass_m_e": null, "mean_longitudinal_polar_phonon_meV": 53}, "ground_state": {"method": "r²SCAN", "program": "dft", "energy_above_hull_meV_per_atom": 0, "magnetic_order": "none"}, "notes_on_the_results": {"notes": ["ε∞ is 3.14 and ε₀ is 12.1, and 1/ε∞ − 1/ε₀, as a mean over directions, is 0.236. The longitudinal polar modes that screen most lie between 23 and 168 meV. One mean stands for them only roughly.", "Electrons, at Γ: the conductivity mass is 1.3, and α uses ⟨√m⟩² = 1.1. Summed over the polar modes, α is 4.19, and with a mean phonon of 53 meV the length √(ħ/2mω) is 8.1 Å. The polaron is bound by 236 meV, and its mass is 3.5.", "Holes, at the zone-boundary point k = (0, 1, 0.5): the conductivity mass is 5.8, and α uses ⟨√m⟩² = 4.8, over 2 bands. Summed over the polar modes, α is 8.84, and with a mean phonon of 53 meV the length √(ħ/2mω) is 3.9 Å. The polaron is bound by 591 meV, and its mass is 330. The bands' mixing, which is left out, would make the polaron heavier. By direction and band, the masses run from about 2.0 to 15 or more, so one mass stands for them only roughly. The polaron's binding and mass count as no value, since so strongly coupled a carrier may well trap itself and hop, which a large polaron's model doesn't describe. Many carriers would lie further from the edge than the band was followed, so the conductivity mass and the polaron's mass are rough.", "Each band within 0.12 eV of an edge is calculated out to 0.4 Å⁻¹ from it, and interpolated smoothly between the calculated directions. The conductivity mass is from the carriers' mean squared speed in those bands, by Boltzmann's weights. Their kT is set to two fifths of the phonons' energy, so that a parabolic band's current would be carried at that energy.", "For the coupling and the range of masses, a band is taken as a parabola in each direction, which understates α and the polaron's mass where it flattens further out. Where it doesn't reach the phonons' energy, the parabola is fitted where it comes nearest to that, and is rough. In the coupling, a split-off band counts by its Boltzmann factor at 300 K, or is left out if it's over 0.04 eV away and flat in some direction. A polaron's mass is the conductivity mass times the factor that Feynman's whole solution gives for the ellipsoid that best fits its band."]}, "run_times": {"this_property": ["r²SCAN DFPT Γ-point phonons, permittivity and Born charges with their ground state (32 atoms, 3×3×3 k-mesh, further k-points of its own for the field's response): 44 s on 16 vCPUs (AMD EPYC).", "r²SCAN single point with band energies, 2 runs (32 atoms, 3×3×3 k-mesh, bands at 77 k-points): 14 to 39 s each on 16 vCPUs.", "Together these used 26 vCPU-minutes."]}}